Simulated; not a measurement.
{"formula": "SrMoO4", "space_group": "I4_1/a", "property": "relaxed structure and ground state", "method": {"name": "optB86b-vdW", "program": "VASP 6.6.1", "in_general": "The crystal is relaxed with density functional theory in VASP, a plane-wave PAW code, using optB86b-vdW, a nonlocal van der Waals functional, with spin. DFT starts from a learned potential's guess (PET-MAD or PET-OMat) where that lies near the starting structure, and from the starting structure too where the guess goes far. A few collinear magnetic orders are tried wherever a moment survives, and the relaxation keeps the starting symmetry unless such an order lowers it. All this is at 0 K, for perfectly ordered crystals, without zero-point energy, spin–orbit coupling or a Hubbard U. VASP gives the energies, forces and stresses, and our own optimiser moves the atoms and the cell, with the stress corrected for the finite cutoff."}, "values": {"volume_Å3_per_atom": 14.61, "density_g_per_cm3": 4.69, "formation_energy_eV_per_atom": -2.735, "band_gap_eV": 3.67, "least_direct_gap_eV": 3.67, "magnetic_order": "none"}, "structure": {"origin_choice": 2, "cell": {"a": 5.406, "c": 11.999}, "sites": [["Sr", "4a", 0, 0.25, 0.125], ["Mo", "4b", 0, 0.25, 0.625], ["O", "16f", 0.1388, 0.0121, 0.7069]], "relaxed_in": "optB86b-vdW", "starting_structure": "a measured one from the Crystallography Open Database", "before_relaxation": {"space_group": "I4_1/a", "origin_choice": 2, "cell": {"a": 5.395, "c": 12.026}, "sites": [["Sr", "4a", 0, 0.25, 0.125], ["Mo", "4b", 0, 0.25, 0.625], ["O", "16f", 0.1354, 0.0127, 0.7067]]}}, "measured": ["Measured at an unlisted temperature: a = 5.395 Å and c = 12.026 Å (Bernuy-Lopez et al., Chemistry of Materials, 2007; COD 4001303). The relaxed volume is 0.2% larger. In the measured cell, the relaxed fractional coordinates put every atom within 0.02 Å of its measured place."], "notes_on_the_results": {"notes": ["Relaxed SrMoO₄: space group I4_1/a, 12 atoms in the primitive cell, 14.61 Å³ per atom, 4.69 g/cm³", "Neighbours: Sr has 8 O (4 at 2.58 and 4 at 2.60 Å) [SrO₈ triangular dodecahedron]. Mo has 4 O at 1.78 Å [MoO₄ tetrahedron]. O has 1 Mo at 1.78 Å and 2 Sr at 2.58 and 2.60 Å. The shortest Sr–Mo distance is 3.82 Å.", "Formation energy: −2.735 eV per atom, from fcc Sr (space group Fm-3m), bcc Mo (space group Im-3m) and O₂ molecules.", "Magnetism: no moments survive from a start with parallel spins.", "Band gap (optB86b-vdW): 3.67 eV, direct, at Γ."]}, "run_times": {"this_calculation": ["VASP, optB86b-vdW single point, 2 runs (12 atoms): 54 s (32 k-points, spin-polarised, light settings) and 79 s (128 k-points) on 16 vCPUs (AMD EPYC).", "The learned potential PET-OMat, finite-difference Hessian to precondition DFT's relaxation (12 atoms): 8 s on 4 vCPUs (AMD EPYC).", "VASP, optB86b-vdW relaxation (12 atoms, 32 k-points, 3 steps): 79 s on 16 vCPUs (AMD EPYC).", "VASP, optB86b-vdW single point with band energies (12 atoms, 75 k-points, bands at 52 k-points): 1.9 min on 16 vCPUs (AMD EPYC).", "Together these used 88 vCPU-minutes."]}}